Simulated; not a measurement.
{"what": "Modifying a surface, as before an etch: added H, on Si(110), with one H on each top Si atom", "coverage": "2 H atoms in the cell, which is 1.6 per nm², or 1/3 for each (1×1) cell of the unreconstructed face", "series": "The coverage changes, through 2, 4, 6, 8 and 12 in the cell.", "method": "Plane-wave PAW DFT in our DFT code, with a smooth cutoff centred on 570 eV, a Γ-centred 3×3 mesh, a dipole correction, and Gaussian smearing of 0.02 eV, extrapolated to zero. Slabs and gases were relaxed in r²SCAN+rVV10. RPBE, rev-vdW-DF2 and HSE06 are single points on the r²SCAN+rVV10 structures and lattice, and of those only rev-vdW-DF2 has dispersion. The cell keeps the untreated lattice, so a modified layer can be strained. Energies have no zero-point, thermal or spin–orbit terms, and none is a barrier. Each slab's energy had a search for lower electronic states, spin-polarised ones included (a lighter one in HSE06). Each gas is the lowest of a few shapes, in each functional's own lowest spin, which needn't be the measured ground state.", "starting_surface": "H₂₄Si₆₀, over 125.4 Å². The slab was cut from the bulk crystal, with 5 atomic layers and an H-capped back. The lowest layer and its H are held.", "search": "Basin hopping with short anneals, on the learned potentials PET-MAD-XS and PET-MAD-S (1.6), which have no spin, tried 4,305 structures, with the added atoms on the surface, in its bonds and beneath it. The lowest structures on like materials were also tried here, first on a learned potential. The surface's own atoms could move, but none was added or lost. A structure didn't count if a molecule had come off (but for a hydride that hydrogen bonds hold), if two like added atoms had bonded, if one lay among the held atoms, or if it stood over 6 Å above the starting top. DFT calculated 3 of them and relaxed 1, with PET-MAD-S choosing the optimiser's steps. The lowest in this cell needn't be the real surface's form, nor one that it can reach.", "known_errors": "This kind's check against measurements passed for structures, and missed for energies and levels. In r²SCAN+rVV10, 25 bond lengths of adatoms on metals, Si and Ge were off by a mean 1.3% (0.03 Å), and the commonest site was right in all 30 layers, though for I on Ni(100) the lowest structure was a rebuilt one, and not the measured overlayer. It overbound H, O, Cl and I on metals by a mean 12% of the bond to the free atom (0.41 eV in 14 cases, against a mark of 8%), and by 28% in the four with a halogen. On those 14, rev-vdW-DF2 erred by 12% and RPBE by 5%. They take the lowest calculated coverage, which can be below the measured one. In r²SCAN+rVV10, eight changes of a work function, ionisation energy or electron affinity were off by a mean 38% (0.51 eV, against a mark of 25%), and 11 of 12 measured signs were right. The largest error was 87% (2.6 eV), for O on diamond, where the search found a rebuilt layer that the real surface needn't have. No binding energy was checked on a semiconductor. Against nine measured enthalpies of reactions among main-group gases, the bare electronic energies were off by a mean 2% (0.16 eV) in r²SCAN+rVV10, 8% in RPBE, 5% in rev-vdW-DF2 and 2% in HSE06. Against four of tungsten's fluorides, which also lack spin–orbit coupling, r²SCAN+rVV10 overbound by a mean 7% (0.9 eV). Removal energies haven't been checked against measurements, and aren't etch rates. They can jump by several eV between coverages, with how well the hole heals. Of about 1,600 whose remaining atoms another calculation also reached, a fifth were over 10% lower with the rest in its lowest known form. RPBE's removal energies can be far below the others'. In one test each on Si, TiN and HfO₂, relaxing the slabs in RPBE at its own volume raised them by 1, 5 and 19% (up to 0.65 eV), which closed under a fifth of that difference. A second search, twice as hard and from another seed, ended over 0.05 eV a cell above or below the first in 3 of 78 plain overlayers, and in 33 of 76 rebuilt layers. Those 33 differed by a median 3% of the mean reaction energy (0.04 eV), and four by over 10%. On the same structures and one k-point, VASP differed from our DFT code by a mean 0.7% in both 173 reaction energies (0.01 eV) and 100 removal energies (0.03 eV). Lower structures can still have been missed. A rebuilt layer's shift of levels depends on the structure that its search ended in, which all the methods share. In 76 such layers a second search moved it by a mean 22% (0.24 eV) in r²SCAN+rVV10, and by up to 2 eV, with a change of sign. It moved 78 plain overlayers' shifts by a mean 4%, and seven of those by 0.05 to 0.5 eV.", "lowest_structure_in_r²SCAN+rVV10": "Back bonds broken in the cell: 1. Added atoms that lie beneath a neighbour: 0. Atoms other than H, N, O, S and halogens that lie over 1.2 Å from the starting places that they best match: 1 Si (up to 1.5 Å).", "reaction_energies_eV (negative is downhill)": [{"reaction": "1/2 H₂(g) → H(surface)", "mean_from_the_starting_surface": {"r²SCAN+rVV10": 0.2, "RPBE": 0.26, "rev-vdW-DF2": 0.21, "HSE06": 0.21}, "methods_on_its_sign": "they agree"}, {"reaction": "H(g) → H(surface)", "mean_from_the_starting_surface": {"r²SCAN+rVV10": -2.13, "RPBE": -2.03, "rev-vdW-DF2": -2.22, "HSE06": -2.05}, "methods_on_its_sign": "they agree"}], "taking_off_an_atom": {"about": "The energy to take one atom of the surface into the gas, alone or with ligands from within 5 Å. PET-MAD-S ranked up to 12 unlike atoms that have enough within that reach, mostly with only their own and the nearest others, and DFT relaxed what the easiest of those left behind. That had no further search, so each value is an upper bound on its reaction's energy in this cell. A lone atom was taken from a modified site. Bonds and moves are net changes, since a like atom can drop into the hole. Only these products were tried.", "from_this_surface": [{"leaves_as": "SiH₂(g)", "its_unpaired_electrons_in_r²SCAN+rVV10": 0, "energy_eV": {"r²SCAN+rVV10": 3.78, "RPBE": 2.98, "rev-vdW-DF2": 3.42, "HSE06": 3.47}, "methods_on_the_sign": "they agree", "bonds_cut": {"Si–Si": 3, "Si–H": 1}, "net_bonds_gained_by_the_rest": {"Si–Si": 2}, "its_ligands": "It had 1 of its 2 ligands, and took 1 from other atoms.", "atoms_tried": 12, "largest_move_of_the_rest_Å": 2.3}, {"leaves_as": "SiH₄(g)", "its_unpaired_electrons_in_r²SCAN+rVV10": 0, "energy_eV": {"r²SCAN+rVV10": 2.53, "RPBE": 1.58, "rev-vdW-DF2": 2.2, "HSE06": 2.35}, "methods_on_the_sign": "they agree", "bonds_cut": {"Si–Si": 2, "Si–H": 2}, "net_bonds_gained_by_the_rest": {"Si–Si": 1}, "its_ligands": "It had 2 of its 4 ligands, and took 2 from other atoms.", "atoms_tried": 12, "largest_move_of_the_rest_Å": 1.54}], "from_the_starting_surface": [{"leaves_as": "SiH(g)", "its_unpaired_electrons_in_r²SCAN+rVV10": 1, "energy_eV": {"r²SCAN+rVV10": 6.34, "RPBE": 5.36, "rev-vdW-DF2": 5.85, "HSE06": 6.21}, "methods_on_the_sign": "they agree", "bonds_cut": {"Si–Si": 3}, "net_bonds_gained_by_the_rest": {"Si–Si": 2}, "its_ligands": "It had 1 of its 1 ligand already.", "atoms_tried": 2, "largest_move_of_the_rest_Å": 1.29, "doubts": ["Some of these results are doubtful; see the notes after them."], "notes_on_the_results": {"doubts": ["It has little or no gap in r²SCAN+rVV10, and the mesh was chosen for a slab with one."]}}]}, "the_modified_layer": {"about": "All in r²SCAN+rVV10, as means over each group. For the surface's own atoms, two numbers are the values before and after the modification. Bonds are judged by distance. A back bond joins two of the starting surface's atoms, other than H and terminal groups, and counts as broken once it's 25% longer or another atom has gone into it. ICOHP (more negative for a stronger covalent bond, and not a bond energy) and the bond order ICOBI come from our DFT code's own, still provisional projection, and compare only between bonds of the same elements. Bader's charges are left out where their basins are in doubt. Löwdin's depend on the projection, and show only trends.", "added_atoms": [{"atoms": "2 H, bonded to 1 Si", "height_over_those_Å": 1.25, "Bader_charge_e": -0.68, "Löwdin_charge_e": -0.07, "H–Si": {"length_Å": 1.493, "ICOHP_eV": -6.12, "ICOBI": 0.92}}], "lowest_and_highest_added_atom_over_the_starting_top_Å": [-2.01, 1.28], "mean_distance_to_the_nearest_like_added_atom_Å": {"H": 3.93}, "the_surface's_atoms": [{"atoms": "2 Si, bonded to 1 H of the added atoms", "rise_Å": 0.55, "Bader_charge_e": [0.33, 1.01], "change_of_Löwdin_charge_e": 0.13, "back_bonds_an_atom": {"before": 3.5, "kept": 2.5, "broken": 1.0}, "kept_back_bonds": {"to": "Si", "length_Å": [2.349, 2.352], "ICOHP_eV": [-5.55, -5.57], "ICOBI": [0.936, 0.944]}}], "broken_back_bonds_in_the_cell": 1}, "levels_eV": {"about": "The edges are the highest filled and lowest empty levels on the mesh, from the vacuum over the top face. The whole slab's are often states of its untreated back, so the upper half's take only levels with a third or more of their weight above about the starting slab's middle, and can jump by 1 eV or more as a level crosses that share. They are a thin slab's, which may be surface states, and aren't the bulk's ionisation energy or electron affinity.", "edges": {"r²SCAN+rVV10": {"before": {"whole_slab": [-4.82, -3.59], "upper_half": [-4.82, -3.59]}, "after": {"whole_slab": [-4.9, -3.63], "upper_half": [-4.9, -3.63]}}, "HSE06": {"before": {"whole_slab": [-5.05, -3.4], "upper_half": [-5.05, -3.4]}, "after": {"whole_slab": [-5.13, -3.45], "upper_half": [-5.13, -3.45]}}}, "rise_of_the_vacuum_level_over_the_held_atoms'_potential": {"r²SCAN+rVV10": 0.06, "RPBE": 0.06, "rev-vdW-DF2": 0.06, "HSE06": 0.06}}, "other_structures": {"others_that_r²SCAN+rVV10_relaxed_to_within_0.01_to_0.2_eV_a_cell": 0}, "structure": {"about": "Relaxed in r²SCAN+rVV10, in Cartesian Å, and without its 48 deepest atoms.", "cell": [[11.531, 0.0, 0.0], [0.0, 10.872, 0.0], [0.0, 0.0, 30.0]], "added": ["H 5.77 0.26 13.37", "H 5.77 8.99 10.08"], "others": ["H 5.77 8.95 12.38", "H 1.88 3.26 12.11", "H 9.65 3.26 12.11", "H 9.59 8.64 12.10", "H 1.95 8.64 12.10", "H 0.00 0.83 12.09", "H 0.00 6.32 12.09", "H 5.77 3.19 12.08", "H 3.86 6.32 12.08", "H 7.68 6.32 12.08", "Si 5.77 10.41 12.07", "H 3.23 1.24 11.97", "H 8.31 1.24 11.97", "Si 3.74 0.19 11.03", "Si 7.79 0.19 11.03", "Si 9.57 9.52 10.89", "Si 1.96 9.52 10.89", "Si 0.00 10.83 10.88", "Si 7.69 5.43 10.88", "Si 3.85 5.43 10.88", "Si 5.77 4.08 10.88", "Si 1.91 4.10 10.88", "Si 9.62 4.10 10.88", "Si 0.00 5.46 10.86", "Si 0.00 1.35 8.98", "Si 3.86 1.36 8.98", "Si 7.68 1.36 8.98", "Si 1.93 2.71 8.98", "Si 9.61 2.71 8.97", "Si 1.94 8.17 8.97", "Si 9.59 8.17 8.97", "Si 0.00 6.83 8.97", "Si 5.77 2.73 8.96", "Si 7.70 6.78 8.95", "Si 3.84 6.78 8.95", "Si 5.77 8.10 8.87"]}, "run_times": ["r²SCAN+rVV10 relaxation of the starting surface in our DFT code, with other functionals' single points (84 atoms): 344 s on 16 vCPUs (AMD EPYC).", "r²SCAN+rVV10 relaxations of a gas in our DFT code, with other functionals' single points, 5 runs (1 to 5 atoms): 29 to 682 s each on 8 vCPUs (AMD EPYC).", "relaxations with the treatment undone, on the learned potential PET-MAD-S (1.6): 33 s on 16 vCPUs (AMD EPYC 9755).", "r²SCAN+rVV10 relaxations of the surfaces that products leave behind, in our DFT code, with other functionals' single points, 2 runs (81 to 82 atoms): 886 to 2,829 s each on 16 vCPUs (AMD EPYC, Intel Xeon).", "HSE06 single points in our DFT code, from r²SCAN+rVV10's states, 2 runs (83 to 84 atoms): 1,144 to 2,028 s each on 32 vCPUs (Intel Xeon).", "a look for atoms to remove, on the learned potential PET-MAD-S (1.6): 26 s on 16 vCPUs (Intel Xeon).", "basin hopping on the learned potentials PET-MAD-XS and PET-MAD-S (1.6), 2 runs (86 atoms): 847 to 902 s each on 16 vCPUs (AMD EPYC, Intel Xeon).", "r²SCAN+rVV10 relaxations of a coverage's candidates in our DFT code, with other functionals' single points (86 atoms): 550 s on 16 vCPUs (Intel Xeon).", "relaxations with a learned potential, and not DFT (86 atoms): 1 s on one shared H100."]}